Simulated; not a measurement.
{"formula": "C4H3Cl4O4Rb", "space_group": "P-1", "property": "orbital make-up of the electronic states", "method": {"name": "r²SCAN+rVV10, with Löwdin's projections of the states", "program": "our DFT code", "known_error": "In our tests on 61 crystals, our DFT code and VASP agreed within 0.05 eV on a centre and 1 point on a share nine times in ten, but another choice of orbitals often changes a share by 10 to 60% of itself, and typically moves a centre by 0.1 eV, or by 0.3 for an early metal's d and 0.7 for a metal's p."}, "notes": ["Our DFT code projects the states on free atoms' orbitals, made orthogonal by Löwdin's method, and our own script averages over energy, so counts and shares are approximate.", "A shell's centre is the mean energy of the middle 80% of its filled states, over all its element's atoms, and its marks are the means around their 10% and 90% points. Its count includes its share of the bonds, so a formally empty shell has one too.", "Energies are from the valence-band top, and states are counted down to −12 eV, or −17 for Rb 4p. A shell may have gaps between its marks, so its centre is a mean and needn't be a level. Weight in a distant band can pull a mark far out, and the centre too.", "The shares of the highest filled and the lowest empty state are means over any states that are degenerate with them. Those within 0.3 eV can differ, since a flatter band nearby can outweigh that state.", "The rest of the states lies in shells that aren't named, such as most elements' outer s, or in no orbital, as between the atoms. Most metals' empty p shells aren't projected on, so their neighbours' counts and shares take in part of that weight.", "These states are calculated without spin–orbit coupling, which would split Rb 4p.", "The remaining notes are on the crystal's structure and ground state.", "The gap in r²SCAN+rVV10 is typically 20 to 30% too narrow, by our tests."], "caution": "Some of these results are doubtful; see the notes after them.", "structure": {"cell": {"a": 6.25, "b": 7.206, "c": 11.332, "alpha": 85.67, "beta": 74.91, "gamma": 80.8}, "sites": [["Rb", "2i", 0.2196, 0.2351, 0.4581], ["H", "2i", 0.1534, 0.067, 0.831], ["H", "2i", 0.298, 0.6796, 0.5662], ["H", "2i", 0.2875, 0.87, 0.204], ["C", "2i", 0.1897, 0.8629, 0.695], ["C", "2i", 0.1961, 0.9157, 0.8216], ["C", "2i", 0.3342, 0.7299, 0.2404], ["C", "2i", 0.3645, 0.7432, 0.3701], ["O", "2i", 0.0571, 0.9594, 0.6445], ["O", "2i", 0.2708, 0.6329, 0.4537], ["O", "2i", 0.3198, 0.7109, 0.6532], ["O", "2i", 0.4782, 0.8626, 0.3824], ["Cl", "2i", 0.025, 0.1913, 0.0757], ["Cl", "2i", 0.1203, 0.5956, 0.2351], ["Cl", "2i", 0.4532, 0.8434, 0.8602], ["Cl", "2i", 0.4037, 0.3635, 0.8564]], "relaxed_in": "r²SCAN+rVV10", "starting_structure": "a measured one from the Crystallography Open Database"}, "values": {"filled_shells": {"Rb 4p": {"electrons_per_atom": 6.0, "centre_eV": -8.42, "lower_mark_eV": -8.6, "upper_mark_eV": -7.6}, "H 1s": {"electrons_per_atom": 0.6, "centre_eV": -6.46, "lower_mark_eV": -10.7, "upper_mark_eV": -1.4}, "C 2p": {"electrons_per_atom": 2.2, "centre_eV": -5.86, "lower_mark_eV": -10.1, "upper_mark_eV": -2.8}, "O 2p": {"electrons_per_atom": 4.7, "centre_eV": -3.2, "lower_mark_eV": -7.5, "upper_mark_eV": -0.4}, "Cl 3p": {"electrons_per_atom": 5.1, "centre_eV": -2.17, "lower_mark_eV": -5.7, "upper_mark_eV": -0.7}}, "shares_within_0.3_eV_of_the_valence_band_top_percent": {"O 2p": 62, "Cl 3p": 27, "C 2p": 7, "H 1s": 1, "the rest": 3}, "shares_within_0.3_eV_of_the_conduction_band_bottom_percent": {"C 2p": 40, "Cl 3p": 23, "O 2p": 20, "the rest": 16}, "shares_of_the_highest_filled_state_percent": {"O 2p": 52, "Cl 3p": 35, "C 2p": 8, "H 1s": 1, "the rest": 3}, "shares_of_the_lowest_empty_state_percent": {"C 2p": 40, "Cl 3p": 23, "O 2p": 20, "H 1s": 1, "the rest": 17}}, "ground_state": {"method": "r²SCAN+rVV10", "program": "our DFT code", "energy_above_hull_meV_per_atom": 183, "magnetic_order": "none"}, "notes_on_the_results": {"notes": ["What a shell has below the lowest energy that is counted, as in the 2s bands of N, O and F, is left out, so its count can be short. That limit may run through a band here, so the marks and centres of H 1s and C 2p may depend on it.", "The highest energy at which Rb 4p holds most of the states is −8.24 eV, and the next band begins 0.50 eV above that.", "The remaining notes are on the crystal's structure and ground state.", "The crystal's relaxation moved far from the starting structure.", "Its volume ends 8% smaller than in the measured structure from which it began. The calculation leaves out thermal and zero-point expansion."]}, "run_times": {"this_property": ["Our DFT code, r²SCAN+rVV10 single point with density of states (32 atoms, 60 k-points, 400-point k-mesh for the density of states): 89 s on 16 vCPUs (AMD EPYC)."]}}